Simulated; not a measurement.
{"formula": "RhPd4Pt5", "space_group": "P4/mmm", "property": "Bader charges", "method": {"name": "r²SCAN, with Bader's analysis of the density", "program": "our DFT code", "known_error": "In our tests on over 100 crystals, our DFT code's and VASP's mean charges of an element differed by 0.01 e in the median, and by about 0.3 e at most, in perchlorates, where our DFT code's match a calculation with all the electrons."}, "notes": ["A Bader charge is not an oxidation state: in a salt it's usually smaller, and in an alloy it also counts how the atoms share the space.", "Our own script averages the atoms' charges, and gives any maximum of the density on a bond between two like atoms of a non-metal or metalloid to those atoms.", "Electrons between the atoms, as in an electride, count as an atom's unless the density has a maximum there.", "The values leave out spin–orbit coupling.", "The remaining notes are on the crystal's structure and ground state.", "The magnetic orders were compared without spin–orbit coupling, which is strong on Rh, and can change which is lowest.", "r²SCAN can give a metal moments that are too large, or that the real one lacks, and can choose the wrong order."], "values": {"mean_charges_e": {"Rh": 0.26, "Pd": 0.13, "Pt": -0.15}, "mean_basin_volumes_Å3": {"Rh": 13.4, "Pd": 13.9, "Pt": 16.2}}, "structure": {"cell": {"a": 2.759, "c": 19.704}, "sites": [["Rh", "1a", 0, 0, 0], ["Pd", "2g", 0, 0, 0.1986], ["Pd", "2g", 0, 0, 0.3998], ["Pt", "1d", 0.5, 0.5, 0.5], ["Pt", "2h", 0.5, 0.5, 0.097], ["Pt", "2h", 0.5, 0.5, 0.2996]], "relaxed_in": "r²SCAN", "starting_structure": "a calculated one from the Alexandria database"}, "ground_state": {"method": "r²SCAN", "program": "our DFT code", "energy_above_hull_meV_per_atom": 2, "magnetic_order": "ferromagnetic"}, "run_times": {"this_property": ["Our DFT code, r²SCAN single point with Bader charges (10 atoms, 676 k-points, spin-polarised): 43 s on 16 vCPUs (AMD EPYC)."]}}